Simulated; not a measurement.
{"formula": "NbFeGe", "space_group": "P4/nmm", "property": "magnetic ground state among collinear orders", "method": {"name": "r²SCAN", "program": "dft", "known_error": "On metals of V to Ni other than oxides and halides in our tests, it told rightly whether a magnet has a net moment or is an antiferromagnet in 82 of 96, made strong magnets' net moments 14% too large on average, and gave moments to 13 of 22 that have no magnetic order. Its competing phases and elements may have used any of our builds. Put on one zero, their energies agreed within 0.13 meV per atom in nine of ten, but about one magnetic run in fifty ended in another state."}, "notes": ["The moments are spins alone, and a site's is that within a sphere whose radius is about 0.4 of its atom's shortest bond.", "Plain r²SCAN's moments in the antiferromagnetic metals that we tested were about right where the measured ones are large, but 1 to 2 μB too high where those are about 2 μB or less. Plain r²SCAN also gives moments, small or large, to many metals that have no magnetic order."], "caution": "Some of these results are doubtful; see the notes after them.", "structure": {"origin_choice": 2, "cell": {"a": 3.586, "c": 6.947}, "sites": [["Nb", "2c", 0.25, 0.25, 0.3661], ["Fe", "2a", 0.75, 0.25, 0], ["Ge", "2c", 0.25, 0.25, 0.7516]], "relaxed_in": "r²SCAN", "starting_structure": "a calculated one from the Alexandria database"}, "values": {"magnetic_order": "antiferromagnetic", "kind_of_order_is_decided_in_this_method": true, "net_moment_μB_per_formula_unit": 0.0, "site_moments_μB": {"Nb": [0.08, -0.08], "Fe": [2.78, -2.78]}, "list_of_orders": [{"order": "the ground state's order (spins opposed in none of the Fe–Fe pairs at 2.54 Å and all at 6.94 Å)", "energy_meV_per_magnetic_atom": -13.4}, {"order": "spins opposed in none of the Fe–Fe pairs at 2.54 Å and half at 6.94 Å", "energy_meV_per_magnetic_atom": -4.2}, {"order": "parallel spins", "energy_meV_per_magnetic_atom": 0}, {"order": "spins opposed in 1/4 of the Fe–Fe pairs at 2.54 Å and none at 6.94 Å", "energy_meV_per_magnetic_atom": 123}, {"order": "spins opposed in all of the Fe–Fe pairs at 2.54 Å and none at 6.94 Å", "energy_meV_per_magnetic_atom": 465}]}, "ground_state": {"method": "r²SCAN", "program": "dft", "energy_above_hull_meV_per_atom": 0}, "notes_on_the_results": {"notes": ["By their coarse meshes of k-points, the list's energies can be several meV off.", "Spins are parallel out to 5.67 Å, and opposed in all of the Fe–Fe pairs at 6.95 Å and in none at 7.17 Å. The spins form alternating (001) layers, 6.9 Å apart.", "This is the lowest state found from 16 collinear starts. The list's distances and energies, per Fe, are from rougher runs with fewer k-points, on the structure relaxed from parallel spins. With the two compared states relaxed and with the full k-points, this state lies 15.8 meV per Fe below parallel spins. The list leaves out further states, from +210 up."]}}